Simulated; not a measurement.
{"material": "amorphous TiO₂", "defect": "interstitial C", "method": "These results are calculated by density functional theory, in the hybrid HSE06 unless a key names another functional. The film is modelled by 6 periodic cells, with no surface, which were chosen from 8 for a low energy and a wide gap. First the learned potential PET-MAD-S 1.6 quenched them from the melt at about 50 K/ps, with springs to keep hot anions from pairing. r²SCAN then aged each by keeping whichever of over 100 local disturbances lowered it, and r²SCAN+rVV10 relaxed it to zero stress. Plain r²SCAN then relaxed its atoms once more. Each site is a random hollow of a cell. The film only relaxes about the defect, and isn't melted or annealed with it, so an impurity that was there during growth may be bonded otherwise. The search can move the defect by a bond or more, and to another place at each charge. Our plane-wave PAW DFT code relaxed each charge at fixed volume and spin, first in r²SCAN (500 eV) from distorted starts and from the neighbouring charges' structures, and then in HSE06 (450 eV) from the best of those, at Γ. Spin–orbit coupling and zero-point motion are left out. Charged cells have Kumagai and Oba's correction, and vertical levels that of Gake et al., both in our own code, with the film's dielectric constants from perturbation theory in r²SCAN, at Γ in one to three of its cells. A carrier that is trapped away from the defect gets a point charge of its own, even in a neutral cell. Where such a neutral has one pair and no spin, the defect's point charge is shifted by the dipole of the ions' moves. With a distant carrier the correction is rough, and can be off by more than the error stated below.", "known_error": "In our tests, mostly on vacancies, H and main-group guests in oxides and nitrides, a site's thermodynamic level in HSE06 moved by 0.05 eV in VASP at the same structures (root mean square), by 0.2 in a cell four times as large, and by 0.2 with 60% more starts, which moved a mean of six sites by 0.1. Most hardly moved, and a few by 1 eV or more. Those starts moved HSE06's vertical levels by 0.4 eV, and formation energies in both HSE06 and r²SCAN by 0.2, apart from two sites in Si₃N₄. Where we compared them, HSE06's gaps of such cells lay from about 1.5 eV under measured ones (SiO₂ and AlN) to about 1 over (Nb₂O₅), so whether a level near an edge is in a real film's gap isn't settled.", "check_against_measurements": "In HSE06, eleven vertical levels in amorphous oxides were 0.9 eV from measured absorption, photoemission and detrapping energies (root mean square), which misses our bar of 0.6, though an absorption also has the attraction that these leave out. The error in a change was 1.2 eV, against 2.1 for predicting none. HSE06's thermodynamic levels in two silicate glasses failed against redox potentials in melts: under 80% of pairs were in order, and changes were worse than predicting none. A melt compensates each charge and these cells don't, and the errors follow the defect's charge, by about 1 eV for each unit.", "definitions": "A level is the Fermi level at which two relaxed charges are equal in energy, whatever barrier lies between them. A vertical level keeps the atoms of its first charge, and has no attraction between electron and hole. Each method's edges are its own highest filled and lowest empty levels of the same cell with nothing added. They can be tail states, and they and the film's own traps can lie on the miscoordinated atoms that a fast quench leaves. U is the level at which a charge gains an electron less that at which it loses one. It is given only at sites where every carrier is on or beside the defect, and the spin on the C changes in both steps with no bond between anions made or broken, so its mean needn't be the difference of the mean levels. A carrier counts as spread if under about half of it lies in a sphere of 15 atoms' volume. So small a cell can't hold a shallow, hydrogen-like state. A state with no unpaired electron is spin-restricted. Some vertical levels' final states were also tried with two unpaired electrons, of parallel or opposed spins, and the lowest that is on or beside the defect counts. Each method has its own state of each charge, which is the lowest that it found before any correction, except that one with a spread carrier has to be 0.7 eV lower to count, and one with a carrier trapped elsewhere 0.5 eV. Charges that weren't tried can be lower, as the film itself can trap further carriers. A bond is any contact within 0.45 Å of the covalent radii's sum that no third atom bridges at over 80°. But two cations, or two anions, that have two N or O neighbours in common count as bonded only if they share a filled orbital near the gap. Formation energies have the Fermi level at the method's own valence edge, and exchange atoms with graphite. They leave out what the glass itself gained, where undoing the defect shows a gain. If the C held all the change, its formal valence would be the charge. An atom's spin or share is that in its Voronoi cell. Where a state lists contacts between the film's cations, two that have an N or O neighbour in common appear only if they share a filled orbital near the gap. A real bond can be missing from that list.", "charges_tried": ["+4", "+3", "+2", "+1", "0", "−1", "−2", "−3", "−4"], "site": "6 of 6", "place_angstrom": [-0.09, 0.78, 6.66], "the_host_cells_atoms_by_number_of_bonds_in_r2scan": {"O": {"2": 15, "3": 45, "4": 12}, "Ti": {"5": 8, "6": 23, "7": 5}}, "structure_before_relaxing_made_from_the_r2scan_host": {"lattice_angstrom": [[10.582, -0.169, -0.152], [-0.168, 10.951, 0.12], [-0.153, 0.122, 10.548]], "positions_angstrom": {"O1": [-0.01, 3.15, 8.22], "O2": [9.37, 5.27, 8.88], "O3": [4.66, -0.02, 1.69], "O4": [3.52, 3.83, 6.7], "O5": [1.16, 2.45, 2.52], "O6": [7.96, 3.39, 7.78], "O7": [9.93, 7.89, 6.51], "O8": [0.43, 7.26, 8.75], "O9": [1.83, 9.92, 9.15], "O10": [1.32, 9.81, 6.56], "O11": [4.61, 10.17, 10.16], "O12": [5.74, 5.97, 4.16], "O13": [5.62, 3.78, 8.56], "O14": [8.03, 3.57, 0.27], "O15": [0.67, 0.61, 4.63], "O16": [9.16, 1.46, 3.09], "O17": [7.42, 1.65, 5.21], "O18": [1.47, 5.74, 0.22], "O19": [4.72, 2.76, 0.78], "O20": [10.18, -0.33, 0.87], "O21": [1.76, 2.77, 5.14], "O22": [5.36, 8.09, 8.54], "O23": [0.26, 4.29, 3.61], "O24": [9.64, 9.71, 8.53], "O25": [5.68, 10.99, 4.35], "O26": [4.63, 3.5, 3.89], "O27": [6.1, 4.71, 1.46], "O28": [6.47, 1.17, 0.17], "O29": [2.71, 4.11, 1.88], "O30": [10.23, 8.82, 3.35], "O31": [8.55, 1.42, 9.38], "O32": [7.33, 10.29, 2.22], "O33": [3.77, 10.02, 7.43], "O34": [6.11, 7.77, 0.71], "O35": [7.59, 6.44, 2.45], "O36": [2.42, 8.8, 2.45], "O37": [0.41, 1.0, 9.59], "O38": [1.6, 11.02, 2.26], "O39": [7.51, 7.66, 5.13], "O40": [1.88, 4.78, 8.23], "O41": [8.64, 7.13, 0.03], "O42": [3.81, 5.35, 9.89], "O43": [2.73, 7.62, 7.74], "O44": [9.64, 6.5, 4.27], "O45": [8.19, 5.31, 6.35], "O46": [0.36, 5.3, 6.32], "O47": [4.0, 1.53, 8.75], "O48": [7.36, 9.68, 10.12], "O49": [9.75, 5.23, 1.09], "O50": [1.84, 1.57, 7.21], "O51": [6.51, 9.68, 6.74], "O52": [2.88, 5.04, 4.55], "O53": [3.11, 10.13, 4.9], "O54": [6.7, 5.86, 9.69], "O55": [5.56, 5.92, 6.8], "O56": [6.58, 1.99, 2.82], "O57": [8.51, 10.13, 4.84], "O58": [3.34, 1.38, 3.77], "O59": [4.65, 8.32, 5.73], "O60": [1.79, 7.45, 5.09], "O61": [7.66, 7.31, 7.89], "O62": [5.93, 3.48, 5.94], "O63": [0.57, 8.12, 0.8], "O64": [5.29, 8.68, 2.81], "O65": [2.96, 7.82, 10.3], "O66": [0.15, 3.09, 0.41], "O67": [2.66, 1.29, 0.13], "O68": [7.97, 4.11, 4.16], "O69": [9.87, 2.75, 5.64], "O70": [4.68, 1.25, 6.09], "O71": [1.31, 6.26, 2.64], "O72": [4.0, 6.35, 1.9], "Ti73": [6.78, 5.05, 8.0], "Ti74": [7.83, 5.43, 0.76], "Ti75": [2.17, 0.76, 5.47], "Ti76": [6.95, 7.91, 9.56], "Ti77": [10.16, 6.58, 10.28], "Ti78": [2.37, 7.3, 1.41], "Ti79": [5.65, 1.98, 4.56], "Ti80": [6.58, 2.72, 1.18], "Ti81": [0.74, 4.36, 1.75], "Ti82": [4.63, 4.91, 5.28], "Ti83": [11.09, 9.3, 1.92], "Ti84": [7.84, 5.87, 4.22], "Ti85": [0.95, 1.36, 0.87], "Ti86": [4.27, 4.63, 0.94], "Ti87": [-0.04, 2.32, 4.13], "Ti88": [3.79, 9.01, 8.99], "Ti89": [0.86, 6.01, 4.39], "Ti90": [5.02, 10.27, 5.98], "Ti91": [7.78, 0.33, 3.63], "Ti92": [4.69, 2.73, 7.41], "Ti93": [8.13, 3.26, 5.85], "Ti94": [9.2, 3.14, 9.23], "Ti95": [3.24, 10.59, 3.04], "Ti96": [9.7, 6.07, 7.18], "Ti97": [6.29, 7.83, 6.63], "Ti98": [2.78, 3.29, 3.62], "Ti99": [9.21, 8.47, 4.88], "Ti100": [4.68, 1.02, -0.04], "Ti101": [2.35, 6.23, 9.11], "Ti102": [1.21, 3.59, 6.98], "Ti103": [0.48, 9.05, 8.02], "Ti104": [9.09, -0.21, 9.76], "Ti105": [2.06, 0.79, 8.9], "Ti106": [2.75, 8.54, 6.1], "Ti107": [5.65, 6.99, 2.47], "Ti108": [5.99, 9.63, 1.24], "C109": [-0.09, 0.78, 6.66]}}, "gap_in_hse06_ev": 4.19, "gap_in_r2scan_ev": 2.93, "levels": [{"charges": "+4/+3", "above_valence_edge_in_hse06_ev": 3.1, "below_conduction_edge_in_hse06_ev": 1.09, "above_valence_edge_in_r2scan_ev": 2.65, "notes_on_hse06": ["Here the spin changes on the atoms beside the C, and hardly on the C itself."]}, {"charges": "+3/+2", "above_valence_edge_in_hse06_ev": 3.15, "below_conduction_edge_in_hse06_ev": 1.04, "above_valence_edge_in_r2scan_ev": 2.6, "notes_on_hse06": ["Here a carrier lies mainly on the film's atoms beyond the defect's first neighbours at charge +2, in a trap that the film has anyway or that the defect made."]}, {"charges": "+2/+1", "above_valence_edge_in_hse06_ev": 3.49, "below_conduction_edge_in_hse06_ev": 0.7, "above_valence_edge_in_r2scan_ev": 2.49, "notes_on_hse06": ["Here a carrier lies mainly on the film's atoms beyond the defect's first neighbours at charge +2 and +1, in a trap that the film has anyway or that the defect made."]}, {"charges": "+1/0", "above_valence_edge_in_hse06_ev": 3.46, "below_conduction_edge_in_hse06_ev": 0.72, "above_valence_edge_in_r2scan_ev": 2.82, "notes_on_hse06": ["Here a carrier lies mainly on the film's atoms beyond the defect's first neighbours at charge +1 and 0, in a trap that the film has anyway or that the defect made."]}, {"charges": "0/−1", "above_valence_edge_in_hse06_ev": 3.54, "below_conduction_edge_in_hse06_ev": 0.65, "above_valence_edge_in_r2scan_ev": 2.93, "notes_on_hse06": ["Here a carrier lies mainly on the film's atoms beyond the defect's first neighbours at charge 0 and −1, in a trap that the film has anyway or that the defect made."]}, {"charges": "−1/−2", "above_valence_edge_in_hse06_ev": 3.7, "below_conduction_edge_in_hse06_ev": 0.49, "above_valence_edge_in_r2scan_ev": 3.27, "notes_on_hse06": ["Here a carrier lies mainly on the film's atoms beyond the defect's first neighbours at charge −1 and −2, in a trap that the film has anyway or that the defect made."]}, {"charges": "−2/−3", "above_valence_edge_in_hse06_ev": 3.86, "below_conduction_edge_in_hse06_ev": 0.33, "above_valence_edge_in_r2scan_ev": 2.78, "notes_on_hse06": ["Here a carrier lies mainly on the film's atoms beyond the defect's first neighbours at charge −2 and −3, in a trap that the film has anyway or that the defect made."]}, {"charges": "−3/−4", "above_valence_edge_in_hse06_ev": null, "below_conduction_edge_in_hse06_ev": null, "above_valence_edge_in_r2scan_ev": 3.2, "notes_on_hse06": ["Here there is no value, as our model of point charges can't reliably place the carriers of charge −4."]}, {"charges": "+2/0", "above_valence_edge_in_hse06_ev": 3.47, "below_conduction_edge_in_hse06_ev": 0.71, "above_valence_edge_in_r2scan_ev": 2.66, "notes_on_hse06": ["Here a carrier lies mainly on the film's atoms beyond the defect's first neighbours at charge +2 and 0, in a trap that the film has anyway or that the defect made."]}, {"charges": "−2/−4", "above_valence_edge_in_hse06_ev": null, "below_conduction_edge_in_hse06_ev": null, "above_valence_edge_in_r2scan_ev": 2.99, "notes_on_hse06": ["Here there is no value, as our model of point charges can't reliably place the carriers of charge −4."]}], "vertical_levels": [{"from_charge": "+3", "to_charge": "+4", "above_valence_edge_in_hse06_ev": 1.94, "below_conduction_edge_in_hse06_ev": 2.25}], "states_in_hse06": [{"charge": "+4", "unpaired_electrons": 0, "lowest_of_the_charges_tried_at_fermi_levels": "unknown, as one charge has no reliable energy", "formation_energy_in_r2scan_ev": -7.36, "correction_included_in_hse06_ev": 0.75, "bonds_of_the_added_C": "O at 1.25, O at 1.28, O at 1.29 Å", "unpaired_electrons_tried_in_either_method": [0], "starts": {"HSE06": 1, "r²SCAN": 12}, "largest_force_ev_per_angstrom": 0.033, "relaxed_positions_of_atoms_that_moved_over_0.15_angstrom": {"O1": [2.12, 1.76, 7.05], "O2": [9.52, 5.16, 8.92], "O4": [3.7, 3.93, 6.71], "O5": [1.33, 2.4, 2.77], "O6": [8.24, 3.08, 7.88], "O7": [9.74, 7.94, 6.57], "O8": [0.26, 7.44, 8.78], "O9": [1.16, 10.53, 8.91], "O10": [1.19, 9.72, 6.47], "O11": [4.37, 10.18, 10.18], "O13": [5.78, 3.76, 8.54], "O15": [0.88, 0.53, 5.07], "O16": [9.4, 1.38, 3.2], "O17": [7.53, 1.65, 5.1], "O20": [10.42, -0.33, 1.01], "O24": [9.25, 9.54, 9.26], "O26": [4.79, 3.64, 3.9], "O27": [6.1, 4.59, 1.36], "O28": [6.28, 1.23, -0.06], "O30": [10.47, 8.88, 3.57], "O31": [8.87, 1.3, 9.83], "O32": [7.46, 10.5, 1.8], "O36": [2.54, 8.68, 2.45], "O37": [0.39, 2.61, 8.53], "O38": [1.84, 10.94, 2.51], "O40": [1.73, 4.77, 8.16], "O45": [8.19, 5.19, 6.57], "O47": [3.78, 1.71, 8.81], "O48": [6.93, 9.72, 10.08], "O50": [-0.51, -0.2, 6.67], "O57": [8.29, 9.92, 4.43], "O58": [3.63, 1.6, 3.84], "O62": [6.05, 3.39, 5.98], "O64": [5.15, 8.83, 2.78], "O65": [2.82, 7.85, 10.22], "O66": [0.2, 3.03, 0.63], "O67": [2.3, 1.29, 0.12], "O68": [8.04, 4.13, 4.3], "O69": [10.02, 2.78, 5.82], "Ti75": [2.81, 1.09, 5.38], "Ti83": [11.27, 9.27, 2.1], "Ti85": [0.96, 1.39, 1.31], "Ti87": [0.01, 2.53, 4.23], "Ti91": [7.84, 0.36, 3.48], "Ti95": [3.48, 10.24, 3.03], "Ti98": [2.93, 3.45, 3.6], "Ti100": [4.5, 1.05, -0.06], "Ti103": [-0.14, 9.32, 8.23], "Ti104": [8.64, -0.27, 10.49], "Ti105": [1.78, 1.28, 8.8], "Ti108": [5.88, 9.71, 1.1], "C109": [0.55, -0.28, 6.0]}}, {"charge": "+3", "unpaired_electrons": 1, "carriers": "on or beside the defect", "lowest_of_the_charges_tried_at_fermi_levels": "unknown, as one charge has no reliable energy", "formation_energy_in_r2scan_ev": -4.71, "correction_included_in_hse06_ev": 0.52, "bonds_of_the_added_C": "O at 1.26, O at 1.28, O at 1.30 Å", "atoms_with_most_spin": [{"atom": "Ti75", "spin": 0.88, "from_the_added_atom_angstrom": 2.6, "bonds": "O at 1.94, O at 1.98, O at 2.07, O at 2.07, O at 2.14, O at 2.16, O at 2.70 Å"}], "other_minima": [{"uncorrected_energy_over_this_in_hse06_ev": -0.1, "unpaired_electrons": 1, "carriers": "some trapped elsewhere in the film"}, {"uncorrected_energy_over_this_in_hse06_ev": 0.26, "unpaired_electrons": 1, "carriers": "some trapped elsewhere in the film"}], "unpaired_electrons_tried_in_either_method": [1], "starts": {"HSE06": 3, "r²SCAN": 25}, "largest_force_ev_per_angstrom": 0.015, "relaxed_positions_of_atoms_that_moved_over_0.15_angstrom": {"O1": [2.12, 1.84, 7.12], "O2": [9.62, 5.11, 8.96], "O5": [1.16, 2.56, 2.67], "O6": [8.14, 3.15, 7.99], "O7": [9.78, 7.96, 6.56], "O8": [0.22, 7.47, 8.81], "O9": [1.25, 10.47, 8.9], "O10": [1.15, 9.82, 6.42], "O13": [5.6, 3.58, 8.64], "O15": [0.71, 0.62, 5.07], "O16": [9.44, 1.41, 3.04], "O17": [7.66, 1.68, 5.12], "O20": [10.2, -0.52, 1.1], "O21": [1.76, 2.92, 5.05], "O23": [0.07, 4.41, 3.66], "O24": [9.29, 9.68, 9.24], "O25": [5.81, 11.08, 4.34], "O26": [4.77, 3.47, 4.04], "O28": [6.43, 1.25, -0.06], "O30": [10.48, 8.82, 3.65], "O31": [9.2, 1.4, 10.19], "O32": [7.41, 10.48, 1.82], "O37": [0.33, 2.68, 8.52], "O38": [1.52, 11.08, 2.5], "O45": [8.21, 5.2, 6.65], "O47": [3.68, 1.62, 8.94], "O48": [6.95, 9.64, 10.11], "O50": [-0.56, -0.17, 6.75], "O52": [3.04, 5.06, 4.53], "O56": [6.71, 2.06, 2.74], "O57": [8.33, 9.97, 4.43], "O58": [3.44, 1.47, 3.68], "O61": [7.65, 7.46, 7.9], "O62": [6.1, 3.38, 6.14], "O63": [0.56, 8.1, 0.97], "O64": [5.45, 8.68, 2.79], "O65": [2.84, 7.91, 10.23], "O66": [0.15, 3.28, 0.59], "O67": [1.84, 1.34, 0.15], "O68": [8.02, 4.13, 4.38], "O69": [10.02, 2.85, 5.86], "Ti73": [6.67, 4.87, 8.0], "Ti75": [2.7, 1.02, 5.46], "Ti77": [10.19, 6.71, 10.37], "Ti79": [5.89, 2.01, 4.61], "Ti81": [0.74, 4.5, 1.85], "Ti83": [11.21, 9.26, 2.15], "Ti85": [0.47, 1.47, 1.27], "Ti87": [-0.03, 2.59, 4.23], "Ti89": [0.74, 6.14, 4.43], "Ti91": [7.88, 0.37, 3.42], "Ti93": [8.18, 3.22, 6.05], "Ti94": [9.37, 3.22, 9.36], "Ti98": [2.92, 3.36, 3.6], "Ti103": [-0.12, 9.36, 8.24], "Ti104": [8.61, -0.25, 10.51], "Ti105": [1.73, 1.26, 8.88], "Ti108": [5.89, 9.55, 1.15], "C109": [0.46, -0.21, 6.01]}}, {"charge": "+2", "unpaired_electrons": 2, "carriers": "some trapped elsewhere in the film", "lowest_of_the_charges_tried_at_fermi_levels": "unknown, as one charge has no reliable energy", "formation_energy_in_r2scan_ev": -2.11, "correction_included_in_hse06_ev": 0.35, "bonds_of_the_added_C": "O at 1.26, O at 1.28, O at 1.29 Å", "atoms_with_most_spin": [{"atom": "Ti75", "spin": 0.87, "from_the_added_atom_angstrom": 2.7, "bonds": "O at 1.89, O at 2.01, O at 2.07, O at 2.08, O at 2.12, O at 2.14 Å"}, {"atom": "Ti102", "spin": 0.84, "from_the_added_atom_angstrom": 4.2, "bonds": "O at 2.03, O at 2.03, O at 2.06, O at 2.10, O at 2.14, O at 2.19, O at 2.48 Å"}], "other_minima": [{"uncorrected_energy_over_this_in_hse06_ev": 0.52, "unpaired_electrons": 0, "carriers": "on or beside the defect"}, {"uncorrected_energy_over_this_in_hse06_ev": 0.64, "unpaired_electrons": 0, "carriers": "on or beside the defect"}, {"uncorrected_energy_over_this_in_hse06_ev": 0.65, "unpaired_electrons": 0}], "unpaired_electrons_tried_in_either_method": [0, 2], "starts": {"HSE06": 5, "r²SCAN": 38}, "largest_force_ev_per_angstrom": 0.028, "relaxed_positions_of_atoms_that_moved_over_0.15_angstrom": {"O1": [2.04, 1.77, 7.06], "O2": [9.42, 5.15, 9.04], "O4": [3.65, 3.99, 6.79], "O5": [1.27, 2.54, 2.66], "O6": [8.17, 3.17, 7.9], "O7": [9.87, 7.73, 6.6], "O8": [0.25, 7.47, 8.9], "O9": [1.01, 10.58, 8.84], "O10": [1.22, 9.75, 6.45], "O11": [4.35, 10.18, 10.15], "O13": [5.78, 3.77, 8.56], "O15": [0.78, 0.52, 5.06], "O16": [9.45, 1.36, 3.11], "O17": [7.61, 1.67, 5.06], "O19": [4.56, 2.73, 0.8], "O20": [10.33, -0.38, 0.96], "O21": [1.81, 2.86, 4.99], "O23": [0.04, 4.36, 3.57], "O24": [9.18, 9.53, 9.15], "O26": [4.83, 3.5, 3.95], "O27": [6.04, 4.62, 1.35], "O28": [6.26, 1.25, -0.11], "O30": [10.48, 8.92, 3.66], "O31": [8.84, 1.31, 9.83], "O32": [7.44, 10.51, 1.73], "O37": [0.32, 2.65, 8.62], "O38": [1.62, 11.07, 2.54], "O39": [7.5, 7.55, 5.24], "O40": [1.23, 5.17, 8.14], "O42": [3.59, 5.26, 9.74], "O44": [9.53, 6.68, 4.16], "O45": [8.42, 5.2, 6.62], "O46": [0.39, 5.3, 6.01], "O47": [3.73, 1.74, 8.82], "O48": [6.88, 9.69, 10.06], "O50": [-0.66, -0.54, 6.4], "O52": [3.1, 5.01, 4.51], "O55": [5.74, 5.86, 6.79], "O56": [6.67, 1.98, 2.69], "O57": [8.22, 9.88, 4.31], "O58": [3.57, 1.45, 3.7], "O62": [6.08, 3.38, 6.03], "O63": [0.5, 8.1, 1.03], "O65": [2.76, 7.9, 10.22], "O66": [0.12, 3.1, 0.61], "O67": [2.18, 1.3, 0.13], "O68": [8.0, 4.19, 4.33], "O69": [9.98, 2.73, 5.79], "Ti73": [6.96, 5.1, 8.02], "Ti75": [2.76, 1.02, 5.48], "Ti77": [10.11, 6.68, 10.42], "Ti79": [5.81, 1.97, 4.57], "Ti80": [6.48, 2.7, 1.07], "Ti83": [11.21, 9.31, 2.14], "Ti85": [0.8, 1.42, 1.26], "Ti87": [0.0, 2.57, 4.2], "Ti89": [0.7, 6.17, 4.4], "Ti91": [7.87, 0.38, 3.4], "Ti94": [9.3, 3.1, 9.34], "Ti96": [10.05, 5.92, 7.35], "Ti98": [2.98, 3.36, 3.58], "Ti100": [4.5, 1.03, -0.1], "Ti103": [-0.17, 9.26, 8.19], "Ti104": [8.6, -0.28, 10.43], "Ti105": [1.68, 1.34, 8.79], "Ti108": [5.86, 9.64, 1.11], "C109": [0.5, -0.38, 5.88]}}, {"charge": "+1", "unpaired_electrons": 1, "carriers": "some trapped elsewhere in the film", "lowest_of_the_charges_tried_at_fermi_levels": "unknown, as one charge has no reliable energy", "formation_energy_in_r2scan_ev": 0.38, "correction_included_in_hse06_ev": 0.25, "bonds_of_the_added_C": "O at 1.26, O at 1.28, O at 1.29 Å", "atoms_with_most_spin": [{"atom": "Ti75", "spin": 0.86, "from_the_added_atom_angstrom": 2.7, "bonds": "O at 1.87, O at 1.99, O at 2.06, O at 2.08, O at 2.13, O at 2.13 Å"}, {"atom": "Ti94", "spin": -0.85, "from_the_added_atom_angstrom": 5.5, "bonds": "O at 1.96, O at 1.98, O at 2.05, O at 2.09, O at 2.17, O at 2.21 Å"}, {"atom": "Ti102", "spin": 0.84, "from_the_added_atom_angstrom": 4.2, "bonds": "O at 2.04, O at 2.04, O at 2.06, O at 2.10, O at 2.14, O at 2.20, O at 2.39 Å"}], "other_minima": [{"uncorrected_energy_over_this_in_hse06_ev": 0.17, "unpaired_electrons": 1}, {"uncorrected_energy_over_this_in_hse06_ev": 0.27, "unpaired_electrons": 1}, {"uncorrected_energy_over_this_in_hse06_ev": 0.43, "unpaired_electrons": 1}], "unpaired_electrons_tried_in_either_method": [1], "starts": {"HSE06": 5, "r²SCAN": 33}, "largest_force_ev_per_angstrom": 0.04, "relaxed_positions_of_atoms_that_moved_over_0.15_angstrom": {"O1": [2.14, 1.75, 7.04], "O4": [3.6, 4.03, 6.8], "O5": [1.27, 2.52, 2.67], "O6": [8.08, 3.28, 7.86], "O7": [9.88, 7.75, 6.59], "O8": [0.3, 7.5, 8.88], "O9": [1.02, 10.55, 8.83], "O10": [1.22, 9.75, 6.42], "O11": [4.35, 10.19, 10.14], "O15": [0.79, 0.53, 5.04], "O16": [9.41, 1.37, 3.15], "O17": [7.56, 1.68, 5.09], "O19": [4.55, 2.75, 0.81], "O20": [10.36, -0.35, 0.97], "O21": [1.81, 2.85, 4.98], "O23": [0.03, 4.36, 3.55], "O24": [9.17, 9.48, 9.15], "O26": [4.82, 3.52, 3.92], "O28": [6.26, 1.28, -0.09], "O30": [10.48, 8.92, 3.65], "O31": [8.83, 1.23, 9.77], "O32": [7.43, 10.5, 1.77], "O37": [0.44, 2.61, 8.59], "O38": [1.66, 11.06, 2.55], "O40": [1.2, 5.18, 8.15], "O41": [8.54, 7.18, 0.14], "O42": [3.57, 5.27, 9.75], "O44": [9.55, 6.67, 4.18], "O45": [8.43, 5.25, 6.52], "O46": [0.43, 5.27, 6.0], "O47": [3.77, 1.76, 8.82], "O48": [6.87, 9.69, 10.07], "O50": [-0.65, -0.52, 6.41], "O52": [3.07, 5.02, 4.48], "O53": [3.27, 10.13, 4.88], "O55": [5.77, 5.86, 6.77], "O57": [8.23, 9.88, 4.33], "O58": [3.61, 1.44, 3.69], "O63": [0.49, 8.12, 1.02], "O65": [2.77, 7.92, 10.22], "O66": [0.14, 3.07, 0.6], "O67": [2.24, 1.26, 0.12], "O68": [7.97, 4.17, 4.31], "O69": [9.97, 2.72, 5.79], "Ti73": [7.03, 5.1, 8.02], "Ti75": [2.78, 1.01, 5.45], "Ti77": [10.08, 6.7, 10.37], "Ti83": [11.22, 9.31, 2.14], "Ti85": [0.86, 1.41, 1.25], "Ti87": [-0.01, 2.57, 4.2], "Ti89": [0.72, 6.16, 4.4], "Ti91": [7.83, 0.37, 3.42], "Ti92": [4.72, 2.85, 7.49], "Ti94": [9.29, 3.12, 9.39], "Ti96": [10.05, 5.94, 7.33], "Ti98": [2.96, 3.37, 3.57], "Ti100": [4.5, 1.05, -0.1], "Ti101": [2.21, 6.32, 9.1], "Ti103": [-0.16, 9.28, 8.19], "Ti104": [8.62, -0.3, 10.43], "Ti105": [1.71, 1.34, 8.77], "Ti108": [5.87, 9.64, 1.11], "C109": [0.5, -0.37, 5.88]}}, {"charge": "0", "unpaired_electrons": 2, "carriers": "some trapped elsewhere in the film", "lowest_of_the_charges_tried_at_fermi_levels": "unknown, as one charge has no reliable energy", "formation_energy_in_r2scan_ev": 3.2, "correction_included_in_hse06_ev": 0.07, "bonds_of_the_added_C": "O at 1.26, O at 1.28, Ti at 2.08 Å", "atoms_with_most_spin": [{"atom": "Ti75", "spin": 0.9, "from_the_added_atom_angstrom": 3.1, "bonds": "O at 1.97, O at 2.05, O at 2.12, O at 2.13, O at 2.21, O at 2.21, O at 2.42 Å"}, {"atom": "Ti82", "spin": 0.88, "from_the_added_atom_angstrom": 7.5, "bonds": "O at 2.03, O at 2.03, O at 2.05, O at 2.07, O at 2.15, O at 2.16 Å"}], "other_minima": [{"uncorrected_energy_over_this_in_hse06_ev": 0.07, "unpaired_electrons": 2}, {"uncorrected_energy_over_this_in_hse06_ev": 0.33, "unpaired_electrons": 2}, {"uncorrected_energy_over_this_in_hse06_ev": 1.41, "unpaired_electrons": 0}], "unpaired_electrons_tried_in_either_method": [0, 2], "starts": {"HSE06": 4, "r²SCAN": 34}, "largest_force_ev_per_angstrom": 0.015, "relaxed_positions_of_atoms_that_moved_over_0.15_angstrom": {"O7": [10.03, 7.78, 6.54], "O15": [0.25, 0.52, 4.93], "O21": [1.58, 2.67, 5.09], "O23": [0.08, 4.33, 3.54], "O24": [9.76, 9.79, 8.41], "O30": [10.08, 8.76, 3.17], "O38": [1.46, 11.03, 2.44], "O48": [7.51, 9.69, 9.99], "O52": [2.65, 4.94, 4.54], "O57": [8.64, 10.35, 4.75], "O61": [7.72, 7.44, 7.9], "O69": [9.69, 2.73, 5.61], "Ti87": [-0.18, 2.55, 4.12], "Ti89": [1.03, 5.96, 4.4], "Ti91": [7.64, 0.58, 3.42], "Ti99": [9.35, 8.3, 4.87], "Ti108": [5.88, 9.56, 1.34], "C109": [-0.52, -0.47, 5.04]}}, {"charge": "−1", "unpaired_electrons": 3, "carriers": "some trapped elsewhere in the film", "lowest_of_the_charges_tried_at_fermi_levels": "unknown, as one charge has no reliable energy", "formation_energy_in_r2scan_ev": 6.13, "correction_included_in_hse06_ev": -0.02, "bonds_of_the_added_C": "O at 1.26, O at 1.28, Ti at 2.08 Å", "atoms_with_most_spin": [{"atom": "Ti75", "spin": 0.9, "from_the_added_atom_angstrom": 3.1, "bonds": "O at 1.94, O at 2.03, O at 2.10, O at 2.13, O at 2.17, O at 2.28, O at 2.46 Å"}, {"atom": "Ti82", "spin": 0.88, "from_the_added_atom_angstrom": 7.5, "bonds": "O at 2.02, O at 2.03, O at 2.05, O at 2.07, O at 2.14, O at 2.17 Å"}, {"atom": "Ti102", "spin": 0.83, "from_the_added_atom_angstrom": 4.8, "bonds": "O at 1.92, O at 1.98, O at 2.08, O at 2.11, O at 2.14, O at 2.15, O at 2.48 Å"}], "other_minima": [{"uncorrected_energy_over_this_in_hse06_ev": 0.12, "unpaired_electrons": 1}, {"uncorrected_energy_over_this_in_hse06_ev": 0.18, "unpaired_electrons": 3}, {"uncorrected_energy_over_this_in_hse06_ev": 0.18, "unpaired_electrons": 1}, {"uncorrected_energy_over_this_in_hse06_ev": 0.34, "unpaired_electrons": 3}, {"uncorrected_energy_over_this_in_hse06_ev": 0.34, "unpaired_electrons": 1}, {"uncorrected_energy_over_this_in_hse06_ev": 1.89, "unpaired_electrons": 1, "carriers": "on or beside the defect"}], "unpaired_electrons_tried_in_either_method": [1, 3], "starts": {"HSE06": 9, "r²SCAN": 48}, "largest_force_ev_per_angstrom": 0.013, "relaxed_positions_of_atoms_that_moved_over_0.15_angstrom": {"O10": [1.44, 9.73, 6.57], "O15": [0.23, 0.5, 4.93], "O21": [1.62, 2.57, 5.02], "O23": [0.08, 4.32, 3.55], "O24": [9.75, 9.8, 8.39], "O30": [10.08, 8.77, 3.17], "O38": [1.48, 11.03, 2.44], "O48": [7.49, 9.67, 10.01], "O52": [2.62, 4.89, 4.56], "O57": [8.63, 10.34, 4.75], "Ti75": [2.26, 0.64, 5.55], "Ti87": [-0.15, 2.53, 4.11], "Ti89": [1.03, 5.95, 4.41], "Ti91": [7.65, 0.57, 3.41], "Ti99": [9.33, 8.29, 4.86], "Ti102": [1.3, 3.55, 6.86], "C109": [-0.54, -0.49, 5.04]}}, {"charge": "−2", "unpaired_electrons": 2, "carriers": "some trapped elsewhere in the film", "lowest_of_the_charges_tried_at_fermi_levels": "unknown, as one charge has no reliable energy", "formation_energy_in_r2scan_ev": 9.4, "correction_included_in_hse06_ev": -0.08, "bonds_of_the_added_C": "O at 1.26, O at 1.28, Ti at 2.07 Å", "atoms_with_most_spin": [{"atom": "Ti75", "spin": 0.9, "from_the_added_atom_angstrom": 3.1, "bonds": "O at 1.94, O at 2.04, O at 2.09, O at 2.12, O at 2.19, O at 2.27, O at 2.45 Å"}, {"atom": "Ti82", "spin": 0.88, "from_the_added_atom_angstrom": 7.5, "bonds": "O at 2.01, O at 2.03, O at 2.06, O at 2.07, O at 2.14, O at 2.17 Å"}, {"atom": "Ti102", "spin": 0.83, "from_the_added_atom_angstrom": 4.8, "bonds": "O at 1.92, O at 1.99, O at 2.08, O at 2.10, O at 2.15, O at 2.15, O at 2.47 Å"}, {"atom": "Ti81", "spin": -0.76, "from_the_added_atom_angstrom": 6.1, "bonds": "O at 2.01, O at 2.02, O at 2.02, O at 2.08, O at 2.12, O at 2.14, O at 2.15 Å"}], "other_minima": [{"uncorrected_energy_over_this_in_hse06_ev": 0.14, "unpaired_electrons": 2}, {"uncorrected_energy_over_this_in_hse06_ev": 1.47, "unpaired_electrons": 0, "carriers": "on or beside the defect"}], "unpaired_electrons_tried_in_either_method": [0, 2], "starts": {"HSE06": 4, "r²SCAN": 47}, "largest_force_ev_per_angstrom": 0.028, "relaxed_positions_of_atoms_that_moved_over_0.15_angstrom": {"O15": [0.23, 0.49, 4.93], "O21": [1.61, 2.58, 5.04], "O23": [0.02, 4.33, 3.65], "O24": [9.73, 9.78, 8.4], "O30": [10.09, 8.77, 3.17], "O38": [1.49, 11.03, 2.43], "O52": [2.62, 4.9, 4.55], "O57": [8.62, 10.33, 4.75], "O61": [7.72, 7.45, 7.91], "Ti87": [-0.14, 2.58, 4.11], "Ti89": [1.01, 5.91, 4.39], "Ti91": [7.67, 0.6, 3.42], "Ti99": [9.32, 8.29, 4.86], "C109": [-0.54, -0.49, 5.04]}}, {"charge": "−3", "unpaired_electrons": 1, "carriers": "some trapped elsewhere in the film", "lowest_of_the_charges_tried_at_fermi_levels": "unknown, as one charge has no reliable energy", "formation_energy_in_r2scan_ev": 12.18, "correction_included_in_hse06_ev": -0.03, "bonds_of_the_added_C": "O at 1.26, O at 1.28, Ti at 2.07 Å", "atoms_with_most_spin": [{"atom": "Ti75", "spin": 0.9, "from_the_added_atom_angstrom": 3.1, "bonds": "O at 1.95, O at 2.03, O at 2.08, O at 2.14, O at 2.21, O at 2.27, O at 2.39 Å"}, {"atom": "Ti82", "spin": 0.88, "from_the_added_atom_angstrom": 7.5, "bonds": "O at 2.00, O at 2.03, O at 2.07, O at 2.07, O at 2.14, O at 2.17 Å"}, {"atom": "Ti102", "spin": -0.82, "from_the_added_atom_angstrom": 4.8, "bonds": "O at 1.93, O at 2.00, O at 2.08, O at 2.09, O at 2.16, O at 2.16, O at 2.40 Å"}, {"atom": "Ti81", "spin": -0.77, "from_the_added_atom_angstrom": 6.0, "bonds": "O at 2.01, O at 2.02, O at 2.02, O at 2.07, O at 2.13, O at 2.15, O at 2.16 Å"}], "other_minima": [{"uncorrected_energy_over_this_in_hse06_ev": 0.1, "unpaired_electrons": 1}, {"uncorrected_energy_over_this_in_hse06_ev": 1.12, "unpaired_electrons": 1}], "unpaired_electrons_tried_in_either_method": [1], "starts": {"HSE06": 5, "r²SCAN": 34}, "largest_force_ev_per_angstrom": 0.033, "relaxed_positions_of_atoms_that_moved_over_0.15_angstrom": {"O15": [0.25, 0.5, 4.93], "O21": [1.64, 2.58, 5.04], "O23": [0.03, 4.34, 3.66], "O24": [9.73, 9.8, 8.4], "O30": [10.1, 8.75, 3.16], "O38": [1.5, 11.02, 2.42], "O52": [2.61, 4.92, 4.56], "O57": [8.65, 10.32, 4.72], "O61": [7.75, 7.52, 7.9], "O68": [7.85, 4.14, 4.25], "Ti73": [6.67, 4.93, 8.03], "Ti75": [2.29, 0.67, 5.55], "Ti87": [-0.13, 2.57, 4.11], "Ti89": [1.0, 5.91, 4.39], "Ti91": [7.6, 0.65, 3.46], "Ti99": [9.33, 8.3, 4.85], "Ti102": [1.27, 3.55, 6.85], "C109": [-0.52, -0.49, 5.02]}}, {"charge": "−4", "unpaired_electrons": 2, "carriers": "some trapped elsewhere in the film", "lowest_of_the_charges_tried_at_fermi_levels": "unknown, as one charge has no reliable energy", "formation_energy_in_r2scan_ev": 15.38, "bonds_of_the_added_C": "O at 1.26, O at 1.28, Ti at 2.07 Å", "atoms_with_most_spin": [{"atom": "Ti75", "spin": 0.9, "from_the_added_atom_angstrom": 3.1, "bonds": "O at 1.95, O at 2.02, O at 2.08, O at 2.14, O at 2.22, O at 2.23, O at 2.42 Å"}, {"atom": "Ti82", "spin": 0.88, "from_the_added_atom_angstrom": 7.5, "bonds": "O at 1.99, O at 2.03, O at 2.06, O at 2.08, O at 2.14, O at 2.17 Å"}, {"atom": "Ti102", "spin": -0.82, "from_the_added_atom_angstrom": 4.8, "bonds": "O at 1.92, O at 1.98, O at 2.08, O at 2.08, O at 2.16, O at 2.17, O at 2.40 Å"}, {"atom": "Ti81", "spin": 0.77, "from_the_added_atom_angstrom": 6.0, "bonds": "O at 2.01, O at 2.02, O at 2.02, O at 2.08, O at 2.11, O at 2.12, O at 2.15 Å"}], "other_minima": [{"uncorrected_energy_over_this_in_hse06_ev": 0.81, "unpaired_electrons": 2}, {"uncorrected_energy_over_this_in_hse06_ev": 2.06, "unpaired_electrons": 0}], "unpaired_electrons_tried_in_either_method": [0, 2], "starts": {"HSE06": 6, "r²SCAN": 43}, "largest_force_ev_per_angstrom": 0.034, "relaxed_positions_of_atoms_that_moved_over_0.15_angstrom": {"O4": [3.42, 3.72, 6.64], "O15": [0.24, 0.5, 4.93], "O21": [1.62, 2.59, 5.03], "O23": [0.01, 4.34, 3.66], "O24": [9.74, 9.8, 8.39], "O30": [10.14, 8.75, 3.17], "O38": [1.5, 11.07, 2.44], "O48": [7.5, 9.69, 10.01], "O52": [2.6, 4.92, 4.56], "O57": [8.64, 10.33, 4.71], "O61": [7.75, 7.51, 7.9], "Ti73": [6.68, 4.93, 8.02], "Ti75": [2.29, 0.68, 5.54], "Ti80": [6.54, 2.79, 1.05], "Ti87": [-0.14, 2.58, 4.11], "Ti89": [1.0, 5.92, 4.4], "Ti91": [7.6, 0.65, 3.46], "Ti99": [9.33, 8.31, 4.85], "Ti102": [1.26, 3.55, 6.85], "C109": [-0.52, -0.49, 5.02]}}]}